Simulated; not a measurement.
{"formula": "Cu2ZnSnSe4", "space_group": "I-42m", "property": "the optical frequencies, with the atoms that move in each", "method": {"name": "lattice dynamics at Γ, starting from the crystal as relaxed in B3LYP", "program": "our DFT code", "as_run": ["Our DFT code calculated the vibrations at Γ by perturbation theory in B3LYP, for the relaxed crystal. The force constants come from a coarser k-mesh than usual, on which soft polar vibrations come out too soft."], "in_general": "The harmonic frequencies at the zone centre of the primitive cell are calculated in the ground state's own method and magnetic order, for a metal or an insulator. They leave out the longitudinal shift, anharmonicity and the rest of the zone, so they can't show that a crystal is stable. Against 15 or more crystals' measurements, r²SCAN's and HSE06's highest frequency was typically 2 or 3% off, more if soft. Our DFT code gives the force constants, or VASP the forces on displaced atoms, from which our own scripts take them. The scripts impose the crystal's symmetry and the acoustic sum rule, and find the modes."}, "caution": "Some of these results are doubtful; see the notes after them.", "structure": {"cell": {"a": 5.809, "c": 11.714}, "sites": [["Cu", "4d", 0, 0.5, 0.25], ["Zn", "2a", 0, 0, 0], ["Sn", "2b", 0, 0, 0.5], ["Se", "8i", 0.2444, 0.2444, 0.1311]], "relaxed_in": "B3LYP", "starting_structure": "a calculated one from the Materials Project"}, "values": {"lowest_optical_vibration_at_Γ_in_cm⁻¹": null, "highest_vibration_at_Γ_without_the_longitudinal_shift_in_cm⁻¹": null}, "notes_on_the_results": {"notes": ["Our DFT code calculated the vibrations at Γ by perturbation theory in B3LYP, for the relaxed crystal. The force constants come from a coarser k-mesh than usual, on which soft polar vibrations come out too soft.", "This tool's values are printed only as calculated, and are too unsure to count as results. It has a soft vibration that may be polar, which may need a finer k-mesh than is used for a cell of this size.", "Optical vibrations at Γ in cm⁻¹, each with the element that has the largest share of its kinetic energy: 60 (×2, 41% Cu), 62 (81% Cu), 80 (38% Zn), 86 (×2, 51% Cu), 125 (79% Cu), 136 (×2, 46% Cu), 155 (100% Se), 156 (×2, 57% Se), 169 (100% Se), 173 (×2, 64% Se), 181 (100% Se), 182 (81% Se), 199 (56% Se), 211 (×2, 58% Se), 225 (50% Se).", "Each element's frequency in cm⁻¹, if one of its atoms moved in every primitive cell, all in step, with the other atoms held, as a root mean square over sites and directions: Cu 108, Zn 138, Sn 153 and Se 156. The root mean square of all the frequencies at Γ, with the three acoustic ones as zero, is 143 cm⁻¹."], "on_the_method": {"caveats": ["This is the stannite ordering. Neutron studies find the kesterite ordering, with Cu and Zn partly mixed."]}}, "run_times": {"this_calculation": ["Our DFT code, B3LYP DFPT Γ-point phonons with their ground state (8 atoms, 32 k-points): 9.0 min on 16 vCPUs (AMD EPYC)."]}}